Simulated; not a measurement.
{"property": "formation energy and charge levels of a defect in a 2D semiconductor or insulator", "host": "monolayer PtS₂ (1T)", "formula": "PtS2", "defect": "an adatom of Pt", "symbol": "Pt_ad", "series": ["Adatoms on monolayer PtS₂, with what is put in changing", "Monolayers with Pt as an adatom, with the host changing"], "method": "Plane-wave PAW DFT in our DFT code, on a free-standing monolayer that repeats only in its plane, with no symmetry and no vibrations. r²SCAN+rVV10 made 115 rough relaxations in a cell of 36 sites at one k-point, from different sites, remade bonds, random moves and net spins, and from the lowest neutral shapes among 120 relaxations in the learned potential PET-MAD and in another. r²SCAN+rVV10 relaxed the lowest few at each charge in the main cell of 75 sites at Γ, and HSE06, which has no dispersion here, relaxed the lowest few of those, and each charge's shape at the next. r²SCAN+rVV10 also tried HSE06's lowest. rev-vdW-DF2 relaxed only r²SCAN+rVV10's lowest, or failing that HSE06's. Each of these three functionals has its own lattice, which is held. Forces were brought under 0.025 eV/Å. The charges from −2 to +2 were tried. The screened hybrid is a single point on HSE06's structure. It is r²SCAN with a share of exact exchange that follows the sheet's calculated screening, from 7% at short range to 100% at long range. Spin–orbit coupling is only in the values that name it, which are single points with any moment along the normal. Each listed charge's lowest state in the main cell was tested by our DFT code's search for lower electronic states. A charged cell is corrected to a lone defect by our own form of the dielectric-slab correction (after Komsa and others, Phys. Rev. X 4, 031044), with r²SCAN+rVV10's static polarisabilities and the far atoms' potentials. VASP 6.6.1 repeated r²SCAN+rVV10's structures as single points.", "lab_check_and_known_error": "This kind missed its lab check for levels, sites and ionisation energies, and passed it for the type of doping. The levels were measured by tunnelling in Mo and W dichalcogenides on substrates, while these sheets are free, and are themselves uncertain by 0.1 to 0.35 eV. With spin–orbit shifts added, HSE06's one-electron levels missed 21 measured depths by 0.30 eV on average (14% of the gap, against a mark of 10%), mostly by being shallower, and ordered 87% of clearly different pairs rightly. Its charge transition levels missed 12 by 0.29 eV (15%), the screened hybrid's by 0.27 (14%), and both ordered only 55% rightly. HSE06 had the measured type of doping in 24 of 26 cases, and the site, shape or spin in 10 of 14, some of them measured on thicker crystals, and two hosts' ionisation energies missed by 3% on average. Before doubtful measurements were set aside those were 25 of 29, 10 of 15 and, for three hosts, 6%. No formation energy was checked against a measurement. In r²SCAN+rVV10, and mostly in Mo and W dichalcogenides, a cell about twice as large moved formation energies and levels by 0.02 eV on average (under 1% of the mean energy or gap), though a shallow carrier's can move by 0.2. In that functional VASP repeated 49 formation energies to 0.02 eV on average (0.7% of their mean size), and 99 levels to under 0.01 eV (0.3% of the gap). In 59 cases from across this kind, a search with three times the starts found an HSE06 state that was over 0.1 eV lower (4% of a typical gap) at 10 of 195 charges, by up to 0.85 eV, though at none in a Mo or W dichalcogenide.", "definitions": "A defect counts as named while its guests stay near their sites and no other atom leaves its own by most of a bond. Other defects of the same atoms, such as swaps, weren't searched in full. Charge transition levels are thermodynamic, between the lowest shapes and spins found at each charge, and include the weakly screened energy of charging a sheet in vacuum. Of the band gaps, only the screened hybrid's and G₀W₀'s have that energy too, so a level just beyond another method's edge (a negative depth) can be inside a free sheet's gap. The screened hybrid's depths can be a few tenths of an eV too large, as its gap is mostly wider than G₀W₀'s and lacks spin–orbit coupling. A substrate or a dielectric would narrow the gap, and make donors and acceptors shallower. A carrier spreads over the cell if its mean weight on the outer half of the atoms is over 60% of that on all. A charge that is only such a carrier isn't counted, and a method that doesn't hold a charge has no value for its levels. A defect that is positive at mid-gap acts as a donor, and one that is negative as an acceptor, while a neutral one may still be a deep trap. There two charges are given where a level lies within 0.1 eV, and a neutral defect's spread carrier counts as given up. The screening length is 2π times the in-plane polarisability. One-electron levels are Kohn–Sham eigenvalues above that method's valence band, aligned by the far atoms with no charge correction. They're among the ten bands on either side of the last filled one, less those that spread over the cell. Without spin or spin–orbit coupling each holds two electrons. HSE06's solid reservoirs have r²SCAN+rVV10's cells, which are scaled to its own minimum unless they hold layers, chains or molecules. In a limit that is rich in one of the host's elements, the monolayer sets the other's, and no further compound is considered. A method in which the monolayer is unstable against its elements has no such limits. Heights count from the bent sheet, and nearest atoms are in Å from the defect's middle, with z along the normal. Moments are Hirshfeld's. A small v is a vacancy.", "notes": ["HSE06 suits metals poorly, so its formation energies that rest on metallic Pt are less sure, though the levels don't rest on that. In HSE06, r²SCAN+rVV10 and rev-vdW-DF2 that metal has a cohesion of about 4.9, 6.1 and 5.9 eV an atom.", "Pt_ad(-2) is counted, in r²SCAN+rVV10 and the runs that start from it, with another shape. There: One Pt lies 1.46 Å along the normal and 0.17 Å sideways from a site of Pt, with 3 S at 2.24 (×2) and 2.27 Å and 1 Pt at 2.95 Å. From it, that site's other neighbours are 3 S at 3.41 and 3.79 (×2) Å. One Pt lies 1.47 Å along the normal and 0.17 Å sideways from a site of Pt, with 3 S at 2.24 (×2) and 2.27 Å and 1 Pt at 2.95 Å.", "In HSE06 the level to the charge +2 lies well inside the valence band, and isn't listed."], "host_values": {"lattice_constants_Å": {"HSE06": [3.525], "r²SCAN+rVV10": [3.524], "rev-vdW-DF2": [3.551]}, "bonds_in_HSE06_Å": {"Pt–S": [2.38]}, "band_gap_eV": {"HSE06": 2.69, "screened hybrid": 3.16, "r²SCAN+rVV10": 2.06, "rev-vdW-DF2": 1.76, "r²SCAN+rVV10 with spin–orbit coupling": 2.02, "G₀W₀ from r²SCAN, on HSE06's structure": 3.03}, "valence_band_from_the_vacuum_eV": {"HSE06": -7.02, "screened hybrid": -7.26, "r²SCAN+rVV10": -6.68, "rev-vdW-DF2": -6.56, "r²SCAN+rVV10 with spin–orbit coupling": -6.6}, "static_screening_length_in_r²SCAN+rVV10_Å": 37.1, "carriers_trapped_by_the_perfect_sheet": {"about": "In the same cells and methods, the sheet with no defect was searched for a pair of holes or of electrons that traps itself, from joined atoms and broken bonds, and in HSE06 for a single carrier, from a few distortions. A positive depth means that they are lower trapped than in the band, and a negative one that the state is metastable. No barrier to trapping was calculated, and none of this was checked against a measurement.", "states": [{"carriers": "an electron", "structure_in_HSE06": "No bond is made or broken. The largest moment is 0.37 μB, on Pt.", "transition": "(0/-1)", "below_the_conduction_band_eV": {"HSE06": -0.29, "screened hybrid": 0.0}}, {"carriers": "a hole", "structure_in_HSE06": "No bond is made or broken. The largest moment is 0.27 μB, on S.", "transition": "(+1/0)", "above_the_valence_band_eV": {"HSE06": -0.38}}]}, "formation_energy_eV_per_formula_unit": {"HSE06": -1.43, "r²SCAN+rVV10": -1.1, "rev-vdW-DF2": -0.99}}, "formation_energy_when_neutral_eV": {"from fcc Pt": {"HSE06": 2.27, "r²SCAN+rVV10": 2.56, "rev-vdW-DF2": 2.35, "r²SCAN+rVV10 in VASP": 2.54}, "Pt-rich": {"HSE06": 2.27, "r²SCAN+rVV10": 2.56, "rev-vdW-DF2": 2.35}, "S-rich": {"HSE06": 3.7, "r²SCAN+rVV10": 3.66, "rev-vdW-DF2": 3.34}}, "energy_released_as_the_free_neutral_atom_joins_the_sheet_eV": {"HSE06": 2.59, "r²SCAN+rVV10": 3.55, "rev-vdW-DF2": 3.55}, "charge_with_the_Fermi_level_at_mid_gap": {"HSE06": "0", "screened hybrid": "0", "r²SCAN+rVV10": "0", "rev-vdW-DF2": "0"}, "charges_stable_within_the_gap": {"HSE06": [1, 0, -1], "screened hybrid": [1, 0, -1]}, "charge_transition_levels": [{"transition": "(+1/0)", "from_the_vacuum_eV": {"HSE06": -6.51, "screened hybrid": -6.44, "r²SCAN+rVV10": -6.36, "rev-vdW-DF2": -6.44, "r²SCAN+rVV10 with spin–orbit coupling": -6.36, "r²SCAN+rVV10 in VASP": -6.37}, "above_the_valence_band_eV": {"HSE06": 0.51, "screened hybrid": 0.83, "r²SCAN+rVV10": 0.32, "rev-vdW-DF2": 0.12, "r²SCAN+rVV10 with spin–orbit coupling": 0.24}, "below_the_conduction_band_eV": {"HSE06": 2.18, "screened hybrid": 2.33, "r²SCAN+rVV10": 1.75, "rev-vdW-DF2": 1.64, "r²SCAN+rVV10 with spin–orbit coupling": 1.77}}, {"transition": "(0/-1)", "from_the_vacuum_eV": {"HSE06": -4.52, "screened hybrid": -4.57, "r²SCAN+rVV10": -4.58, "rev-vdW-DF2": -4.68, "r²SCAN+rVV10 with spin–orbit coupling": -4.56, "r²SCAN+rVV10 in VASP": -4.59}, "above_the_valence_band_eV": {"HSE06": 2.5, "screened hybrid": 2.69, "r²SCAN+rVV10": 2.1, "rev-vdW-DF2": 1.88, "r²SCAN+rVV10 with spin–orbit coupling": 2.04}, "below_the_conduction_band_eV": {"HSE06": 0.19, "screened hybrid": 0.47, "r²SCAN+rVV10": -0.04, "rev-vdW-DF2": -0.12, "r²SCAN+rVV10 with spin–orbit coupling": -0.02}}, {"transition": "(-1/-2)", "caution": "Some of these results are doubtful; see the notes after them.", "from_the_vacuum_eV": {"HSE06": -3.76, "screened hybrid": -3.9, "r²SCAN+rVV10": -4.04, "rev-vdW-DF2": -4.07, "r²SCAN+rVV10 with spin–orbit coupling": -4.02, "r²SCAN+rVV10 in VASP": -4.02}, "above_the_valence_band_eV": {"HSE06": 3.26, "screened hybrid": 3.36, "r²SCAN+rVV10": 2.64, "rev-vdW-DF2": 2.49, "r²SCAN+rVV10 with spin–orbit coupling": 2.57}, "below_the_conduction_band_eV": {"HSE06": -0.57, "screened hybrid": -0.2, "r²SCAN+rVV10": -0.57, "rev-vdW-DF2": -0.73, "r²SCAN+rVV10 with spin–orbit coupling": -0.56}, "notes_on_the_results": {"caution": ["At the charge -2 the adatom has sunk in and pushed the atom under it towards the other face, nearly as a split interstitial, so this level may join two forms. In HSE06 and the screened hybrid the perfect sheet's own level for trapped electrons is deeper than this one or within 0.2 eV of it, so in this step the defect holds them little better, if at all. At the charge -2, r²SCAN+rVV10 has another shape or spin than HSE06, and rev-vdW-DF2 starts from that. At the charge -2 the carrier is lower when spread over the cell in HSE06, where a higher state that holds it is counted."]}}], "agreement_of_the_methods": "HSE06, r²SCAN+rVV10 and rev-vdW-DF2 agree on the sign of the formation energy from the elements, and span 0.29 eV, or 11% of the largest. HSE06, screened hybrid, r²SCAN+rVV10 and rev-vdW-DF2 agree on its charge at mid-gap. From the vacuum, the 4 functionals' (+1/0) levels span 0.15 eV, or 6% of HSE06's gap. From the vacuum, the 4 functionals' (0/-1) levels span 0.16 eV, or 6% of HSE06's gap. From the vacuum, the 4 functionals' (-1/-2) levels span 0.31 eV, or 12% of HSE06's gap.", "states": [{"charge": 1, "method": "HSE06", "net_spin_μB": 1, "structure": "One S lies 0.98 Å outwards and 0.88 Å sideways from a site of S, with 2 Pt at 2.11 and 2.37 Å. From it, that site's other neighbours are 2 Pt at 3.46 Å. One Pt lies 0.71 Å outwards and 1.20 Å sideways from a site of S, with 3 S at 2.11 and 2.67 (×2) Å and 2 Pt at 2.62 Å. The sheet bends by 0.2 Å across the cell.", "largest_moments_μB": ["S 0.50", "Pt 0.30"], "Bader_charges_e": ["S -0.06", "Pt +0.15"], "one_electron_levels_in_the_gap_eV": {"HSE06": ["0.13: up, filled, 68% on S, 32% on Pt", "2.02: up, empty, 55% on S, 45% on Pt", "2.25: up, empty, 51% on Pt, 49% on S", "2.44: up, empty, 52% on Pt, 48% on S", "1.67: down, empty, 63% on S, 37% on Pt", "2.08: down, empty, 55% on S, 45% on Pt", "2.32: down, empty, 50% on Pt, 50% on S", "2.46: down, empty, 52% on Pt, 48% on S"], "r²SCAN+rVV10 with spin–orbit coupling": ["0.23: filled", "0.97: empty", "1.34: empty", "1.40: empty", "1.57: empty", "1.61: empty", "1.74 (×2): empty"]}, "charge_correction_eV": 0.84, "nearest_atoms": ["S -0.86 0.49 2.36", "Pt 0.95 -0.54 2.05", "Pt -1.92 1.11 0.33", "Pt -0.03 -2.04 0.13", "Pt 1.75 1.05 0.13", "S 3.46 -0.05 1.33", "S 1.77 -2.98 1.33", "S -1.80 -0.90 -0.93", "S -0.12 2.01 -0.93", "S -3.77 0.06 1.39", "S -1.94 3.23 1.38", "S 1.67 -0.96 -1.14", "S 1.71 3.09 1.36", "S -1.83 -3.03 1.36", "Pt 3.48 -2.01 0.01"], "next_states_found": [{"higher_by_eV": {"HSE06": 0.0}, "net_spin_μB": 1, "structure": "One Pt lies 1.18 Å beyond the sheet's outer plane of atoms, bridging two atoms, with 2 S at 2.17 and 2.31 Å and 1 Pt at 2.64 Å. Of the host's atoms, these have drawn apart: Pt–S from 2.38 to 3.15 Å. The sheet bends by 0.2 Å across the cell."}]}, {"charge": 0, "method": "HSE06", "net_spin_μB": 0, "structure": "One Pt lies 1.05 Å beyond the sheet's outer plane of atoms, bridging two atoms, with 2 S at 2.15 and 2.39 Å and 1 Pt at 2.54 Å. Of the host's atoms, these have drawn apart: Pt–S from 2.38 to 3.36 Å. The sheet bends by 0.1 Å across the cell.", "Bader_charges_e": ["Pt +0.06"], "one_electron_levels_in_the_gap_eV": {"HSE06": ["0.03: filled, 69% on S, 31% on Pt", "0.31: filled, 54% on S, 46% on Pt", "0.57: filled, 54% on S, 46% on Pt", "2.35: empty, 50% on Pt, 50% on S", "2.62: empty, 51% on S, 49% on Pt"], "r²SCAN+rVV10 with spin–orbit coupling": ["0.07 (×2): filled", "0.28 (×2): filled", "0.50 (×2): filled", "1.65 (×2): empty", "1.90 (×2): empty"]}, "nearest_atoms": ["Pt 0.00 0.00 2.37", "S -2.01 -0.49 1.78", "S 2.14 -0.10 1.32", "Pt 0.48 0.96 0.07", "S 0.44 3.00 1.25", "S 0.33 -3.21 1.34", "Pt -1.50 -2.20 0.19", "S 0.27 -1.12 -1.02"], "next_states_found": [{"higher_by_eV": {"HSE06": 0.4}, "net_spin_μB": 0, "structure": "One S lies 0.94 Å outwards and 0.99 Å sideways from a site of S, with 2 Pt at 2.15 and 2.39 Å. From it, that site's other neighbours are 2 Pt at 3.20 and 3.74 Å. One Pt lies 0.71 Å outwards and 1.16 Å sideways from a site of S, with 2 S at 2.15 and 2.51 Å and 2 Pt at 2.53 and 2.71 Å. The sheet bends by 0.2 Å across the cell."}]}, {"charge": -1, "method": "HSE06", "net_spin_μB": 1, "structure": "One Pt lies 1.05 Å beyond the sheet's outer plane of atoms, bridging two atoms, with 2 S at 2.17 and 2.34 Å and 1 Pt at 2.62 Å. Of the host's atoms, these have drawn apart: Pt–S from 2.38 to 3.41 Å. The sheet bends by 0.1 Å across the cell.", "largest_moments_μB": ["Pt 0.33", "Pt 0.29", "S 0.15", "S 0.05"], "Bader_charges_e": ["Pt -0.01"], "one_electron_levels_in_the_gap_eV": {"HSE06": ["0.03 (×2): up, filled, 58% on S, 42% on Pt", "0.21 (×2): up, filled, 60% on S, 40% on Pt", "0.58: up, filled, 52% on Pt, 48% on S", "0.82: up, filled, 53% on S, 47% on Pt", "1.71: up, filled, 55% on Pt, 45% on S", "0.06: down, filled, 61% on S, 39% on Pt", "0.18: down, filled, 52% on S, 48% on Pt", "0.26: down, filled, 57% on S, 43% on Pt", "0.29: down, filled, 52% on Pt, 48% on S", "0.69: down, filled, 53% on Pt, 47% on S", "1.06: down, filled, 51% on S, 49% on Pt", "2.67: down, empty, 54% on S, 46% on Pt"], "r²SCAN+rVV10 with spin–orbit coupling": ["0.09 (×2): filled", "0.20: filled", "0.23: filled", "0.30: filled", "0.36: filled", "0.55 (×2): filled", "0.75: filled", "0.84: filled", "1.59: filled", "1.91: empty", "1.97: empty"]}, "charge_correction_eV": 0.82, "nearest_atoms": ["Pt 0.00 0.00 2.32", "S -0.57 2.03 1.79", "S 1.12 -1.74 1.22", "Pt -0.61 -0.82 -0.09", "S -2.35 -1.81 1.14", "S 2.93 1.35 1.31", "Pt 1.15 2.45 0.18", "S 1.11 0.42 -1.09"], "next_states_found": [{"higher_by_eV": {"HSE06": 0.02}, "net_spin_μB": 1, "structure": "One Pt lies 0.54 Å beyond the sheet's outer plane of atoms, with 3 S at 2.25 (×2) and 2.56 Å and 1 Pt at 2.67 Å. Of the host's atoms, these have drawn apart: Pt–S from 2.38 to 3.52 Å (×2). The sheet bends by 0.2 Å across the cell."}, {"higher_by_eV": {"HSE06": 0.06}, "net_spin_μB": 1, "structure": "One S lies 1.01 Å outwards and 1.10 Å sideways from a site of S, with 2 Pt at 2.17 and 2.40 Å. From it, that site's other neighbours are 2 Pt at 3.28 and 3.84 Å. One Pt lies 0.71 Å outwards and 1.07 Å sideways from a site of S, with 2 S at 2.17 and 2.35 Å and 2 Pt at 2.55 and 2.67 Å. Of the host's atoms, these have drawn apart: Pt–S from 2.38 to 2.92 Å. The sheet bends by 0.3 Å across the cell."}]}, {"charge": -2, "method": "HSE06", "net_spin_μB": 0, "structure": "One Pt lies 0.61 Å beyond the sheet's outer plane of atoms, bridging two atoms, with 3 S at 2.23 (×2) and 2.62 Å and 1 Pt at 2.70 Å. Of the host's atoms, these have drawn apart: Pt–S from 2.38 to 3.49 Å (×2). The sheet bends by 0.2 Å across the cell.", "Bader_charges_e": ["Pt -0.04"], "one_electron_levels_in_the_gap_eV": {"HSE06": ["0.20: filled, 65% on S, 35% on Pt", "0.23: filled, 72% on Pt, 28% on S", "0.56: filled, 52% on S, 48% on Pt", "0.61: filled, 51% on Pt, 49% on S", "0.87: filled, 53% on S, 47% on Pt", "1.09: filled, 60% on Pt, 40% on S", "1.15: filled, 51% on S, 49% on Pt", "1.71: filled, 62% on Pt, 38% on S"], "r²SCAN+rVV10 with spin–orbit coupling": ["0.02 (×2): filled", "0.14 (×2): filled", "0.34 (×2): filled", "0.39 (×2): filled", "0.45 (×2): filled", "0.82 (×2): filled", "1.02 (×2): filled", "1.24 (×2): filled", "1.35 (×2): filled", "1.83 (×2): empty"]}, "charge_correction_eV": 3.34, "nearest_atoms": ["Pt 0.00 0.00 1.78", "S 1.60 -1.54 1.58", "S -0.54 2.15 1.58", "S -2.11 -1.22 0.81", "Pt -0.69 -0.40 -0.81", "S 1.29 0.74 -1.33", "S 2.96 1.71 1.22", "Pt 1.20 2.75 0.03", "Pt 2.99 -0.34 0.03"], "next_states_found": [{"higher_by_eV": {"HSE06": 0.05}, "net_spin_μB": 0, "structure": "One Pt lies 1.47 Å along the normal and 0.20 Å sideways from a site of Pt, with 3 S at 2.25 (×2) and 2.30 Å and 1 Pt at 2.98 Å. From it, that site's other neighbours are 3 S at 3.37 and 3.79 (×2) Å. One Pt lies 1.47 Å along the normal and 0.20 Å sideways from a site of Pt, with 3 S at 2.25 (×2) and 2.30 Å and 1 Pt at 2.98 Å. Its moments are opposed (a broken-symmetry state), so this isn't a true gap between multiplets."}, {"higher_by_eV": {"HSE06": 0.09}, "net_spin_μB": 2, "structure": "One Pt lies 1.46 Å along the normal and 0.22 Å sideways from a site of Pt, with 3 S at 2.25 (×2) and 2.30 Å and 1 Pt at 2.95 Å. From it, that site's other neighbours are 3 S at 3.33 and 3.79 (×2) Å. One Pt lies 1.45 Å along the normal and 0.22 Å sideways from a site of Pt, with 3 S at 2.25 (×2) and 2.30 Å and 1 Pt at 2.95 Å."}]}], "lowest_neutral_shapes_of_the_search": [{"method": "r²SCAN+rVV10, roughly, in the small cell", "above_the_lowest_eV": 0.0, "net_spin_μB": 0, "structure": "One Pt lies 1.05 Å beyond the sheet's outer plane of atoms, bridging two atoms, with 2 S at 2.14 and 2.37 Å and 1 Pt at 2.55 Å. Of the host's atoms, these have drawn apart: Pt–S from 2.39 to 3.37 Å."}, {"method": "r²SCAN+rVV10, roughly, in the small cell", "above_the_lowest_eV": 0.21, "net_spin_μB": 0, "structure": "One Pt lies 1.50 Å beyond the sheet's outer plane of atoms, bridging two atoms, with 2 S at 2.23 Å and 1 Pt at 3.01 Å."}, {"method": "r²SCAN+rVV10, roughly, in the small cell", "above_the_lowest_eV": 0.27, "net_spin_μB": 0, "structure": "One S lies 0.98 Å outwards and 0.95 Å sideways from a site of S, with 2 Pt at 2.13 and 2.41 Å. From it, that site's other neighbours are 2 Pt at 3.51 and 3.53 Å. One Pt lies 0.64 Å outwards and 1.16 Å sideways from a site of S, with 3 S at 2.13 and 2.69 (×2) Å and 2 Pt at 2.59 Å."}, {"method": "r²SCAN+rVV10, roughly, in the small cell", "above_the_lowest_eV": 0.35, "net_spin_μB": 0, "structure": "One Pt lies 1.41 Å beyond the sheet's outer plane of atoms, in line with a site of S on the sheet's far side along the normal, with 3 S at 2.35 (×2) and 2.40 Å."}], "run_times": ["r²SCAN+rVV10 single point in our DFT code (36 atoms): 13 s on 4 vCPUs (AMD EPYC).", "r²SCAN+rVV10 rough relaxations of the search, up to eight in turn, in our DFT code, 22 runs (37 atoms): 56 to 1,590 s each on 4 vCPUs (AMD EPYC, Intel Xeon).", "relaxations with a learned potential, and not DFT (37 atoms): 6 s on one shared H100.", "relaxations with the learned potential PET-MAD, and not DFT (37 atoms): 72 s on 16 vCPUs (AMD EPYC).", "r²SCAN+rVV10 single point in our DFT code, 7 runs (75 to 76 atoms): 23 to 179 s each on 16 vCPUs (AMD EPYC, Intel Xeon).", "r²SCAN+rVV10 relaxation in our DFT code, 20 runs (76 atoms): 47 to 341 s each on 16 vCPUs (AMD EPYC, Intel Xeon).", "HSE06 single point in our DFT code (75 atoms): 12 s on one H200.", "HSE06 relaxation in our DFT code, 21 runs (76 atoms): 10 to 23 s each on one H100.", "HSE06 search for a lower electronic state in our DFT code, 9 runs (76 atoms): 19 to 39 s each on one H100.", "r²SCAN+rVV10 search for a lower electronic state in our DFT code, 6 runs (76 atoms): 249 to 1,246 s each on 16 vCPUs (AMD EPYC, Intel Xeon).", "screened hybrid single point in our DFT code (75 atoms): 20 s on one H200.", "screened hybrid single point with a search for a lower electronic state in our DFT code, 5 runs (76 atoms): 34 to 76 s each on one H100.", "rev-vdW-DF2 single point in our DFT code (75 atoms): 12 s on 16 vCPUs (AMD EPYC).", "rev-vdW-DF2 relaxation with a search for a lower electronic state in our DFT code, 5 runs (76 atoms): 41 to 410 s each on 16 vCPUs (AMD EPYC, Intel Xeon).", "r²SCAN+rVV10 spin–orbit single point in our DFT code (75 atoms): 12 s on one H200.", "r²SCAN+rVV10 spin–orbit single point with a search for a lower electronic state in our DFT code, 5 runs (76 atoms): 15 to 26 s each on one H100."]}